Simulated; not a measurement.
{"material": "amorphous SiO₂/largely crystalline HfO₂ with an oxide layer of 50% Tb and 50% Zr", "family": "dipole layers between amorphous silica and largely crystalline hafnia", "design": {"dopant": "Zr", "codopant": "Tb", "share": 50}, "added_cations_1e14_per_cm2": {"Tb": 3.63, "Zr": 3.63}, "method": "Learned potentials made this structure. NEP89 quenched the two films, and PET-MAD relaxed them, and then, with every mass set to 25 u, melted the middle of the stack at 5000 K, held it at 3200 K for 4.5 ps, cooled it to 1400 K in 9 ps and then to 100 K, and relaxed it. r²SCAN in our DFT code at 500 eV (PAW, Γ point, dipole correction) then relaxed it for up to 12 steps, towards 0.12 eV/Å. Atoms tagged 0 stayed where the potentials put them, and those tagged 2 moved as one body. The undoped stacks' and crystalline oxides' values were calculated beforehand in our DFT code, with the same PAW files. A threshold shift is the vacuum step of a blank, which is the same stack with a layer of HfO₂, less this stack's. The learned potential is poor for open 4f shells, so it melted Y in place of Tb, and only the DFT relaxation tells the two apart. There Tb is trivalent, with its 4f electrons held in the core, so their levels are left out of the gap.", "check_against_measurements": "This method missed its check: for six elements, differences between mean shifts were 0.32 V off, where 0.25 was allowed and predicting no change gives 0.44. That supports a large change's direction, and not its size. The other quantities are unchecked. No measured shift was compared for Tb. No measured shift was compared for Zr.", "limits": "There is no silicon channel, gate metal or fixed charge, and the layer was put at the interface by hand. The potentials have no explicit long-range electrostatics. PET-MAD's energies favour large dipoles more than r²SCAN's do, so it probably exaggerates differences between layers. The slab's free faces can set its gap. The melt's height is fixed by an assumed volume for each oxide, which the added thickness mostly repeats.", "note": "This is one small glass. Its step scatters from glass to glass by 0.6 to 1.2 V, depending on the layer, so only the mean of many is a prediction. A state's shares are as our DFT code divides it among the atoms, and another division would give other shares.", "caution": "Some of these results are doubtful; see the notes after them.", "zero_of_the_shifts": "The blank only adds HfO₂ to HfO₂, which should shift nothing, yet its vacuum step lies 0.26 ± 0.05 V from that of the stack with no layer, for an unknown cause. So the zero of these shifts is unsure by about that much, and those from the blank were mostly more negative than the measured ones.", "threshold_shift_of_all_cells_V": {"mean": -0.348, "standard_error": 0.06, "cells": 125, "mean_from_the_stack_with_no_layer": -0.085}, "r2SCAN": {"vacuum_step_hafnia_less_silica_eV": -0.385, "slab_gap_eV": 4.282, "highest_filled_state_shares": {"Si": 0.0, "O": 0.95, "Hf": 0.05, "Tb": 0.0, "Zr": 0.0}, "lowest_empty_state_shares": {"Si": 0.1, "O": 0.56, "Hf": 0.02, "Tb": 0.19, "Zr": 0.13}, "threshold_shift_V": -1.707, "largest_force_left_eV_per_angstrom": 0.086, "dopants": {"Tb": {"effective_coordination_number": 4.9, "oxygen_bond_angstrom": 2.27, "share_of_its_oxygens_on_Si": 0.4, "share_of_its_oxygens_on_Hf": 0.4}, "Zr": {"effective_coordination_number": 4.35, "oxygen_bond_angstrom": 2.019, "share_of_its_oxygens_on_Si": 0.24, "share_of_its_oxygens_on_Hf": 0.47}}, "Si_O_Si_bridges": 44, "oxygens_on_one_Si": 8, "O_O_bonds": 0}, "structure_from_the_learned_potentials": {"cell_angstrom": [10.5, 10.5, 29.0], "elements": "Si O Si Si Si O O O O Si O O Si O O O O O Si O O Si O O Si Si O Si O Si O O O O Si O O Si O Si O O O Si Si O Si Si Si O Si O O O Si O O O O O O O O Si O O O O O Si O O O Hf Hf Hf Hf Hf Hf O Hf O Hf O O O O O Hf Hf O O O O Hf O O O Hf O O O O O Hf O O O O Hf Hf Hf Hf O O O O O O O O Hf O Hf O O O Hf O O O O Hf O O O O Hf O Hf O O Hf O O O O O O O Tb O O Zr Tb O O Zr Tb O Zr O O Zr O Tb", "tags": "1111011000111011111000110010011000100100011110010011110001100100001101111212212111112121222112222111121212112122121122111121122111221122222212221111111111111111111111", "positions_angstrom": [[1.077, 0.107, 12.414], [7.237, 10.274, 11.523], [6.623, 8.791, 11.716], [2.383, 7.476, 9.49], [8.864, 7.868, 6.337], [0.801, 0.086, 14.011], [1.33, 6.843, 10.59], [5.533, 2.681, 6.674], [7.373, 4.471, 6.034], [2.384, 2.802, 8.89], [2.749, 10.49, 12.284], [9.363, 3.699, 10.371], [4.824, 4.887, 11.941], [10.433, 10.126, 8.565], [4.756, 10.402, 10.496], [8.733, 1.141, 9.801], [9.431, 7.87, 10.239], [3.474, 1.923, 9.699], [8.108, 7.402, 9.43], [9.747, 3.645, 5.385], [7.304, 3.575, 8.478], [9.928, 2.061, 5.765], [5.678, 5.972, 12.803], [0.545, 9.221, 11.753], [4.35, 5.27, 8.794], [6.373, 3.944, 7.185], [2.92, 8.731, 10.328], [0.784, 9.171, 7.553], [3.167, 4.187, 8.675], [2.093, 4.102, 13.235], [0.808, 3.888, 12.205], [6.188, 0.344, 5.655], [8.029, 0.079, 7.501], [1.421, 7.861, 8.238], [0.203, 2.932, 11.062], [2.064, 2.247, 7.426], [4.922, 0.519, 8.008], [6.648, 2.826, 13.153], [10.311, 8.581, 6.416], [8.949, 4.845, 6.167], [3.718, 6.763, 8.874], [1.465, 5.13, 14.396], [7.246, 8.058, 13.022], [8.603, 4.397, 9.082], [4.846, 1.114, 9.499], [1.906, 10.106, 6.87], [2.13, 1.106, 6.293], [7.477, 1.223, 10.842], [5.07, 1.144, 6.508], [5.334, 5.141, 7.526], [3.76, 9.566, 11.391], [4.987, 8.778, 12.181], [6.225, 1.784, 9.972], [8.017, 5.795, 9.689], [7.746, 10.481, 5.895], [3.649, 1.097, 5.71], [9.071, 6.394, 5.662], [4.993, 5.066, 10.299], [0.356, 1.399, 11.688], [9.815, 1.931, 7.394], [0.899, 1.515, 5.294], [6.15, 1.595, 14.067], [9.45, 4.824, 7.724], [9.256, 0.728, 8.333], [8.181, 7.773, 7.822], [7.981, 8.925, 5.455], [5.393, 3.398, 12.288], [7.752, 2.259, 12.058], [8.751, 1.072, 5.178], [0.127, 7.71, 11.318], [6.854, 8.033, 10.269], [1.058, 2.902, 9.712], [1.336, 7.305, 16.244], [6.987, 9.086, 23.393], [5.211, 7.376, 18.206], [8.737, 6.502, 22.294], [5.234, 1.25, 22.291], [3.435, 4.799, 19.682], [5.234, 6.5, 22.295], [7.059, 8.578, 18.066], [6.928, 4.805, 19.746], [8.753, 6.223, 20.188], [8.684, 2.278, 18.367], [5.243, 2.087, 16.415], [1.733, 10.381, 23.762], [8.778, 3.693, 19.783], [10.49, 5.094, 21.815], [7.178, 6.01, 18.117], [10.486, 9.089, 23.394], [1.734, 6.5, 22.298], [10.482, 10.343, 21.81], [1.61, 0.955, 20.098], [3.552, 0.846, 18.341], [3.483, 10.338, 21.807], [10.486, 3.837, 23.396], [6.986, 2.364, 22.004], [1.733, 2.687, 23.819], [3.512, 8.582, 18.012], [8.734, 7.467, 18.58], [1.728, 8.941, 19.794], [10.33, 0.934, 18.001], [8.737, 7.938, 23.821], [1.634, 6.239, 20.05], [5.234, 10.379, 23.764], [6.98, 10.032, 19.655], [10.486, 7.619, 22.004], [0.239, 3.452, 17.946], [7.278, 4.049, 14.016], [8.733, 10.38, 23.768], [3.521, 9.918, 19.688], [8.736, 1.251, 22.293], [3.486, 9.087, 23.392], [10.447, 10.073, 19.636], [1.735, 7.94, 23.822], [5.353, 0.94, 20.165], [8.6, 3.466, 16.636], [6.987, 10.337, 21.808], [3.484, 7.613, 22.006], [3.444, 6.115, 18.18], [8.711, 8.935, 20.015], [10.394, 8.584, 18.167], [5.129, 2.22, 18.547], [10.485, 2.371, 22.001], [1.827, 2.12, 18.428], [5.511, 6.679, 16.19], [6.986, 7.613, 22.004], [8.732, 5.129, 23.765], [1.77, 7.472, 18.272], [8.709, 0.986, 20.081], [5.27, 8.893, 19.8], [5.235, 2.687, 23.818], [3.482, 5.086, 21.812], [0.045, 4.803, 19.677], [5.155, 3.694, 20.038], [6.983, 5.087, 21.81], [3.484, 2.364, 22.004], [5.233, 5.128, 23.768], [3.484, 3.835, 23.395], [8.737, 2.688, 23.821], [1.732, 1.252, 22.29], [1.722, 3.66, 19.958], [5.236, 7.938, 23.818], [6.986, 3.835, 23.393], [1.735, 5.13, 23.774], [6.766, 3.445, 18.196], [8.612, 0.566, 15.707], [10.207, 6.957, 12.708], [8.825, 5.821, 15.288], [3.234, 4.922, 12.369], [10.276, 5.968, 18.006], [8.089, 6.015, 13.221], [1.919, 1.409, 16.42], [2.753, 2.792, 13.86], [1.298, 7.141, 14.356], [6.857, 4.761, 16.264], [2.965, 7.831, 13.85], [5.311, 6.235, 20.02], [0.051, 1.12, 15.611], [5.065, 7.794, 14.349], [5.217, 9.86, 15.303], [10.202, 4.536, 16.156], [3.45, 3.367, 18.153], [6.99, 0.89, 18.033], [6.632, 0.638, 15.85], [0.02, 2.937, 14.995], [3.636, 1.314, 15.086]]}, "structure_after_r2SCAN": {"cell_angstrom": [10.5, 10.5, 29.0], "elements": "Si O Si Si Si O O O O Si O O Si O O O O O Si O O Si O O Si Si O Si O Si O O O O Si O O Si O Si O O O Si Si O Si Si Si O Si O O O Si O O O O O O O O Si O O O O O Si O O O Hf Hf Hf Hf Hf Hf O Hf O Hf O O O O O Hf Hf O O O O Hf O O O Hf O O O O O Hf O O O O Hf Hf Hf Hf O O O O O O O O Hf O Hf O O O Hf O O O O Hf O O O O Hf O Hf O O Hf O O O O O O O Tb O O Zr Tb O O Zr Tb O Zr O O Zr O Tb", "tags": "1111011000111011111000110010011000100100011110010011110001100100001101111212212111112121222112222111121212112122121122111121122111221122222212221111111111111111111111", "positions_angstrom": [[1.044, 0.054, 12.303], [7.252, 10.19, 11.421], [6.594, 8.73, 11.631], [2.39, 7.478, 9.471], [8.864, 7.868, 6.337], [0.722, -0.063, 13.869], [1.344, 6.825, 10.554], [5.533, 2.681, 6.674], [7.373, 4.471, 6.034], [2.384, 2.802, 8.89], [2.724, 10.461, 12.257], [9.328, 3.667, 10.337], [4.75, 4.796, 11.851], [10.433, 10.126, 8.565], [4.74, 10.45, 10.54], [8.765, 1.133, 9.793], [9.422, 7.868, 10.131], [3.468, 1.929, 9.699], [8.083, 7.374, 9.395], [9.747, 3.645, 5.385], [7.304, 3.575, 8.478], [9.928, 2.061, 5.765], [5.618, 5.854, 12.715], [0.536, 9.204, 11.574], [4.35, 5.27, 8.794], [6.373, 3.944, 7.185], [2.909, 8.782, 10.236], [0.784, 9.171, 7.553], [3.167, 4.187, 8.675], [2.025, 4.03, 13.122], [0.746, 3.898, 12.09], [6.188, 0.344, 5.655], [8.029, 0.079, 7.501], [1.421, 7.861, 8.238], [0.165, 2.893, 10.996], [2.064, 2.247, 7.426], [4.922, 0.519, 8.008], [6.498, 2.671, 12.961], [10.311, 8.581, 6.416], [8.949, 4.845, 6.167], [3.718, 6.763, 8.874], [1.396, 5.03, 14.294], [7.197, 7.962, 12.91], [8.596, 4.389, 9.069], [4.832, 1.113, 9.496], [1.906, 10.106, 6.87], [2.13, 1.106, 6.293], [7.47, 1.149, 10.769], [5.07, 1.144, 6.508], [5.334, 5.141, 7.526], [3.738, 9.545, 11.357], [4.965, 8.697, 12.053], [6.253, 1.738, 9.878], [8.016, 5.775, 9.706], [7.746, 10.481, 5.895], [3.649, 1.097, 5.71], [9.071, 6.394, 5.662], [5.022, 5.053, 10.25], [0.35, 1.368, 11.608], [9.815, 1.931, 7.394], [0.899, 1.515, 5.294], [5.956, 1.38, 13.738], [9.45, 4.824, 7.724], [9.256, 0.728, 8.333], [8.181, 7.773, 7.822], [7.981, 8.925, 5.455], [5.272, 3.278, 12.085], [7.717, 2.192, 11.965], [8.751, 1.072, 5.178], [0.102, 7.691, 11.207], [6.804, 7.984, 10.18], [1.023, 2.884, 9.65], [1.201, 7.387, 15.914], [6.774, 8.864, 22.988], [4.993, 7.169, 17.865], [8.524, 6.28, 21.889], [5.021, 1.028, 21.886], [3.232, 4.602, 19.296], [5.022, 6.277, 21.89], [6.839, 8.358, 17.668], [6.745, 4.598, 19.372], [8.568, 6.022, 19.778], [8.48, 2.08, 18.047], [5.112, 2.002, 16.052], [1.52, 10.159, 23.358], [8.593, 3.499, 19.438], [10.277, 4.871, 21.41], [7.011, 5.77, 17.741], [10.273, 8.866, 22.989], [1.522, 6.278, 21.894], [10.269, 10.12, 21.405], [1.416, 0.744, 19.688], [3.363, 0.646, 17.892], [3.27, 10.115, 21.402], [10.273, 3.614, 22.991], [6.774, 2.141, 21.599], [1.52, 2.464, 23.414], [3.335, 8.398, 17.644], [8.527, 7.26, 18.166], [1.534, 8.754, 19.409], [10.091, 0.728, 17.602], [8.524, 7.715, 23.416], [1.421, 6.039, 19.673], [5.022, 10.156, 23.359], [6.768, 9.8, 19.263], [10.274, 7.397, 21.599], [0.014, 3.245, 17.601], [7.106, 3.888, 13.816], [8.52, 10.157, 23.363], [3.332, 9.739, 19.282], [8.524, 1.029, 21.888], [3.273, 8.864, 22.987], [10.234, 9.863, 19.242], [1.522, 7.718, 23.417], [5.123, 0.713, 19.758], [8.403, 3.159, 16.25], [6.774, 10.114, 21.403], [3.272, 7.39, 21.601], [3.21, 5.929, 17.803], [8.49, 8.72, 19.608], [10.181, 8.391, 17.804], [4.923, 2.026, 18.176], [10.272, 2.148, 21.596], [1.636, 1.949, 18.063], [5.283, 6.407, 15.914], [6.773, 7.391, 21.6], [8.519, 4.906, 23.36], [1.574, 7.31, 17.924], [8.501, 0.767, 19.7], [5.067, 8.678, 19.438], [5.022, 2.464, 23.413], [3.269, 4.863, 21.407], [-0.146, 4.617, 19.292], [4.95, 3.49, 19.651], [6.77, 4.865, 21.405], [3.272, 2.141, 21.599], [5.02, 4.906, 23.363], [3.271, 3.613, 22.99], [8.524, 2.465, 23.416], [1.52, 1.03, 21.885], [1.523, 3.465, 19.582], [5.023, 7.716, 23.414], [6.773, 3.612, 22.988], [1.522, 4.907, 23.37], [6.606, 3.2, 17.883], [8.42, 0.296, 15.246], [10.123, 6.931, 12.564], [8.625, 5.644, 15.038], [3.168, 4.871, 12.262], [10.126, 5.78, 17.59], [7.972, 5.878, 13.008], [1.682, 1.328, 16.09], [2.672, 2.684, 13.642], [1.237, 7.046, 14.077], [6.558, 4.45, 15.953], [2.885, 7.762, 13.509], [5.1, 6.016, 19.628], [-0.202, 1.018, 15.326], [4.95, 7.639, 14.162], [5.038, 9.69, 15.077], [9.972, 4.332, 15.832], [3.259, 3.181, 17.777], [6.804, 0.673, 17.656], [6.479, 0.46, 15.526], [-0.155, 2.806, 14.595], [3.435, 1.09, 14.831]]}, "notes_on_the_results": {"known_limit": "Where our DFT code holds a lanthanide's 4f shell in the core, it uses pslibrary's PAW files with an added f projector. That projector was set by agreement with VASP, so a repeat in VASP isn't wholly independent. "}, "run_times": ["melt and quench of 2 cells with the learned potential PET-MAD, 64 runs (166 atoms): 2,493 to 5,575 s each on 4 vCPUs (AMD EPYC, Intel Xeon).", "r²SCAN relaxation in our DFT code, 127 runs (166 atoms): 112 to 939 s each on 16 vCPUs (AMD EPYC, Intel Xeon).", "HSE06 single point in our DFT code, 4 runs (166 atoms): 434 to 899 s each on 16 vCPUs (AMD EPYC, Intel Xeon)."]}